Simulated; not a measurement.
{"layers_of": "NiCp", "formula": "NiC5H5", "series": "Only the coverage changes.", "abbreviations": {"Cp": "cyclopentadienyl, C5H5"}, "face": "NiAl(100)", "about": "Part of a network of reactions for the thermal atomic layer deposition of NiAl on itself. The slab was cut from the crystal at rev-vdW-DF2's lattice (a = 2.881 Å), and is 8.6 Å thick, with its lowest 57% of atoms held and Al outermost. In rev-vdW-DF2 its surface energy is 26% above that of the lowest face that was tried, (110), at chemical potentials midway between those of the film's equilibria with its two neighbouring solids. In rev-vdW-DF2's tests of this slab with Cl, CO and an adatom, a finer k-mesh than the energies' moved an energy of adsorption by up to 0.02 eV (1.4%), a wider cell (where the site was the same) by 0.007 eV (0.4%), and more held layers by 0.03 eV (1.9%), where the percentages are of those energies' mean size.", "method": "Plane-wave PAW DFT in our DFT code. rev-vdW-DF2 made the structures and vibrations, from starts that learned potentials proposed, and r²SCAN+rVV10, optB88-vdW and RPBE are single points on those structures. optB88-vdW is close kin to rev-vdW-DF2, so their agreement shows little. RPBE has no dispersion, so it binds large fragments too weakly, to the slab and to each other. A star marks what is adsorbed. Energies are electronic, with no zero-point energy unless they say so. PET-MAD ran with D3 dispersion. The slab is Al48Ni36, with its lowest 48 atoms held, in a cell of 1.00 nm² by 27.5 Å, with a dipole correction. Its k-mesh is 2×2 shifted for structures and 3×3 shifted for energies, which are extrapolated from a Gaussian smearing of 0.2 eV. Each energy had a search for lower electronic states. rev-vdW-DF2's also tested for a magnet, and the other methods have spin only where it found one. Each layer is the lowest that was found with every copy whole and touching the slab, and with no atom of the slab over about 1.8 Å from its site. It has to repeat with the cell, so an order that doesn't fit is missed. Copies may not come within bonding distance, of about 1.25 single bonds, except by metal, Si or B atoms, or as bare P. Nothing here tests a layer against breaking up, or against a compound of the film. The cell holds only a few copies, and some counts can't pack evenly in it. So where the binding jumps, and by how much, depends on the cell as well as on the ligand. ", "known_errors": ["Against 9 binding energies of H, O and small molecules on Ru, Rh and Ir, derived from measurements, the mean absolute error was 0.33 eV (29% of the mean size) in rev-vdW-DF2, 0.49 (43%) in r²SCAN+rVV10, 0.33 (29%) in optB88-vdW and 0.29 (25%) in RPBE. In rev-vdW-DF2, all of them were too strong. RPBE's error is mostly that of NH₃ and two alkanes, which it binds too weakly or not at all. In rev-vdW-DF2, 7 differences between them of over 0.2 eV (0.61 on average) were 25% off, and 100% had the right sign. So rev-vdW-DF2 missed our pass mark (0.2 eV and 25%, with differences under 50% off and 85% right in sign). Trends between faces are barely tested. No measured case had a halogen, a precursor or a large ligand, or was on Mo or a compound.", "Against the 7 densest layers seen in vacuum on Ru and Rh, the mean absolute error was 0.10 of a layer (17% of the mean size) in rev-vdW-DF2, 0.14 (23%) in r²SCAN+rVV10, 0.10 (17%) in optB88-vdW and 0.08 (14%) in RPBE. Ours end where one more molecule binds by under 30 kT, partly at assumed temperatures, and Cl's and Br's were 56% and 31% too dense in rev-vdW-DF2, though slow sticking may limit the measured ones. Against 2 measured falls of binding with coverage on Ru, the mean absolute error was 0.18 eV (41% of the mean size) in rev-vdW-DF2, 0.15 (34%) in r²SCAN+rVV10, 0.18 (40%) in optB88-vdW and 0.07 (16%) in RPBE. So rev-vdW-DF2 met our pass mark (20% in the layers, and 0.2 eV and 50% in the falls). No measured case was of a large ligand, or on Mo or a compound.", "For 42 random fragments and faces, a search twice as long from another seed differed by 0.010 eV a copy on average over 216 counts (4% of their mean change with coverage), and 0.24 at worst, where no atom of the slab had moved by over 0.8 Å. Where one had, it was 0.037 eV a copy on average over 69 counts (11% of their mean change with coverage), and 0.23 at worst.", "In 54 random cases with no spin in the narrower cells, VASP's r²SCAN+rVV10 gave the changes in a copy's mean energy with coverage within 0.011 eV of this program's on average (2.4% of their mean size), and 0.05 eV at worst."], "search": "At each count the learned potential PET-MAD began 64 to 96 relaxations, of ordered and random arrangements and of changes to the lowest. Another learned potential also ranked the lowest, with short anneals. DFT relaxed up to 4 of each count, and a lower one may exist.", "reaction": "Ni(solid) + 5 CH4(g) → Ni(Cp)* + 7.5 H2(g)", "how_to_read": "A further copy's energy is the mean for those added since the row before. Structures have z from the clean slab's highest atom, and leave out H. Distances between copies leave out H.", "clean_face_in_rev-vdW-DF2": {"sides_Å": [[10.39, 0.0], [-3.99, 9.59]], "repeats_of_its_smallest_cell": 12, "work_function_eV": 4.22, "highest_atoms_Å": "Ni 2.40 8.79 -1.36; Ni 4.79 7.19 -1.37; Ni 7.19 5.59 -1.36; Ni -1.60 7.99 -1.37; Ni 0.80 6.39 -1.37; Ni 3.20 4.79 -1.37; Ni 5.59 3.20 -1.37; Ni 7.99 1.60 -1.36; Ni -0.80 4.00 -1.36; Ni 1.60 2.40 -1.36; Ni 3.99 0.80 -1.37; Ni 0.00 0.00 -1.37; Al 2.80 6.79 0.00; Al 5.19 5.19 0.00; Al 7.59 3.59 0.00; Al -1.20 5.99 0.00; Al 1.20 4.40 0.00; Al 3.60 2.80 0.00; Al 5.99 1.20 0.00; Al 4.39 9.19 0.00; Al -0.40 2.00 0.00; Al 2.00 0.40 0.00; Al 0.40 8.39 0.00; Al 6.79 7.59 0.00"}, "layers": [{"copies": 1, "per_nm²": 1.0, "each_further_copy_eV": {"rev-vdW-DF2": 3.52, "r²SCAN+rVV10": 4.1, "optB88-vdW": 3.52, "RPBE": 4.71, "range": "1.19 eV, 30% of their mean size (0.58 eV without RPBE)", "signs": "agree"}, "in_rev-vdW-DF2": {"copies_by_their_bonds": {"Ni to 4 Al and 1 Ni": 1}, "bonds_to_the_slab_Å": {"Ni–Al": "2.45 to 2.46", "Ni–Ni": "2.75"}, "mean_bader_charge_e": -1.4, "work_function_eV": 3.7, "largest_move_of_a_slab_atom_Å": 0.11, "structure_Å": "Ni 3.99 11.18 1.35; C 4.13 12.43 3.06; C 2.93 11.65 3.12; C 3.30 10.27 3.13; C 4.72 10.19 3.08; C 5.24 11.53 3.03"}}, {"copies": 2, "per_nm²": 2.0, "each_further_copy_eV": {"rev-vdW-DF2": 3.71, "r²SCAN+rVV10": 4.31, "optB88-vdW": 3.65, "RPBE": 5.07, "range": "1.42 eV, 34% of their mean size (0.66 eV without RPBE)", "signs": "agree"}, "mean_of_all_copies_eV": {"rev-vdW-DF2": 3.62, "r²SCAN+rVV10": 4.21, "optB88-vdW": 3.59, "RPBE": 4.89}, "in_rev-vdW-DF2": {"copies_by_their_bonds": {"Ni to 4 Al": 2}, "bonds_to_the_slab_Å": {"Ni–Al": "2.45 to 2.47"}, "to_the_nearest_other_copy_Å": "3.60", "mean_bader_charge_e": -1.44, "work_function_eV": 3.5, "largest_move_of_a_slab_atom_Å": 0.14, "structure_Å": "Ni 2.44 8.77 1.39; C 2.15 9.96 3.12; C 3.52 9.56 3.03; C 3.57 8.14 3.08; C 2.24 7.65 3.20; C 1.36 8.78 3.22; Ni -0.82 4.03 1.39; C 0.38 4.22 3.13; C -0.51 5.33 3.04; C -1.85 4.83 3.08; C -1.79 3.41 3.19; C -0.41 3.03 3.22"}}, {"copies": 3, "per_nm²": 3.0, "each_further_copy_eV": {"rev-vdW-DF2": 3.97, "r²SCAN+rVV10": 4.62, "optB88-vdW": 3.9, "RPBE": 5.42, "range": "1.52 eV, 34% of their mean size (0.72 eV without RPBE)", "signs": "agree"}, "mean_of_all_copies_eV": {"rev-vdW-DF2": 3.73, "r²SCAN+rVV10": 4.34, "optB88-vdW": 3.69, "RPBE": 5.07}, "in_rev-vdW-DF2": {"copies_by_their_bonds": {"Ni to 4 Al": 3}, "bonds_to_the_slab_Å": {"Ni–Al": "2.47 to 2.48"}, "to_the_nearest_other_copy_Å": "3.70", "mean_bader_charge_e": -1.42, "work_function_eV": 3.4, "largest_move_of_a_slab_atom_Å": 0.08, "structure_Å": "Ni -0.81 4.01 1.42; C -0.11 4.96 3.21; C -1.46 5.33 2.95; C -2.26 4.14 2.97; C -1.40 3.04 3.24; C -0.07 3.54 3.39; Ni 3.98 0.81 1.42; C 4.68 1.76 3.21; C 3.33 2.14 2.95; C 2.53 0.94 2.97; C 3.39 -0.16 3.24; C 4.72 0.34 3.39; Ni -1.61 -2.38 1.42; C -0.91 -1.44 3.21; C -2.26 -1.06 2.95; C -3.06 -2.25 2.97; C -2.20 -3.36 3.24; C -0.87 -2.85 3.39"}}, {"copies": 4, "per_nm²": 4.0, "each_further_copy_eV": {"rev-vdW-DF2": 5.77, "r²SCAN+rVV10": 6.47, "optB88-vdW": 5.63, "RPBE": 8.0, "range": "2.37 eV, 37% of their mean size (0.84 eV without RPBE)", "signs": "agree"}, "mean_of_all_copies_eV": {"rev-vdW-DF2": 4.24, "r²SCAN+rVV10": 4.88, "optB88-vdW": 4.18, "RPBE": 5.8}, "in_rev-vdW-DF2": {"copies_by_their_bonds": {"Ni to 4 Al and 1 Ni": 2, "Ni to 4 Al": 2}, "bonds_to_the_slab_Å": {"Ni–Al": "2.39 to 2.55", "Ni–Ni": "2.75 to 2.78"}, "to_the_nearest_other_copy_Å": "3.14", "mean_bader_charge_e": -1.44, "work_function_eV": 3.7, "largest_move_of_a_slab_atom_Å": 0.14, "structure_Å": "Ni -1.50 7.90 1.41; C -2.49 7.39 3.23; C -1.20 6.79 3.26; C -0.23 7.83 3.16; C -0.92 9.08 3.06; C -2.33 8.80 3.11; Ni 4.65 7.31 1.41; C 4.28 7.13 4.58; C 3.18 6.95 3.73; C 3.21 7.97 2.73; C 4.38 8.78 2.99; C 5.01 8.25 4.14; Ni 1.43 2.56 1.42; C 1.07 4.40 2.46; C 2.17 3.72 3.07; C 1.70 2.49 3.60; C 0.31 2.39 3.31; C -0.08 3.56 2.61; Ni 5.73 3.11 1.45; C 6.95 3.93 2.98; C 5.59 4.00 3.42; C 5.10 2.66 3.50; C 6.13 1.77 3.10; C 7.28 2.55 2.79"}}], "denser_layers": "With 5 copies PET-MAD's relaxations left no such layer: two copies came within bonding distance (25 starts); a copy rose out of contact with the slab (5 starts); a copy broke up (2 starts). DFT didn't try that count. So the last row is where the search ended, and a real layer may saturate before or after it.", "whether_the_methods_agree_on_further_copies": {"margin_eV": 0.05, "on_each_member's_sign": {"agree": 4, "disagree": 0}, "on_each_pair's_order": {"agree": 6, "disagree": 0}}, "run_times": ["a search for a fragment's layers with the learned potential PET-MAD (150 atoms): 2,390 s on 16 vCPUs (AMD EPYC).", "anneals by molecular dynamics, and relaxations with a learned potential, and not DFT, 4 runs (95 to 128 atoms): 116 to 149 s each on one shared H100.", "relaxations with a learned potential, and not DFT, 4 runs (95 to 128 atoms): 1 to 3 s each on one shared H100.", "rev-vdW-DF2 relaxation of a slab in our DFT code, 18 runs (84 to 128 atoms): 53 to 663 s each on 16 vCPUs (AMD EPYC, Intel Xeon).", "rev-vdW-DF2 single point on a slab in our DFT code, with a search for lower electronic states, 6 runs (84 to 128 atoms): 37 to 554 s each on 16 vCPUs (AMD EPYC, Intel Xeon).", "r²SCAN+rVV10 single point on a slab in our DFT code, with a search for lower electronic states, 5 runs (84 to 128 atoms): 130 to 356 s each on 16 vCPUs (AMD EPYC, Intel Xeon).", "optB88-vdW single point on a slab in our DFT code, with a search for lower electronic states, 5 runs (84 to 128 atoms): 65 to 150 s each on 16 vCPUs (Intel Xeon).", "RPBE single point on a slab in our DFT code, with a search for lower electronic states, 5 runs (84 to 128 atoms): 44 to 130 s each on 16 vCPUs (AMD EPYC, Intel Xeon)."]}